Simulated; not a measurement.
{"formula": "CdZn(SCN)4", "space_group": "I-4", "property": "band gap under pressure", "method": {"name": "r²SCAN, from cells of slightly less and more volume with the shape and atoms relaxed, at 0 K", "program": "dft", "known_error": "In our tests of r²SCAN on nine mostly stiff crystals without moments, the gap's dE/d ln V was on average 1.0 eV from the measured one and its dE/dP 7 meV per GPa, though a soft crystal's error per GPa can be many times that."}, "notes": ["The remaining notes are on the crystal's structure and ground state.", "The gap in r²SCAN is typically 20 to 30% too narrow, by our tests."], "caution": "Some of these results are doubtful; see the notes after them.", "values": {"gap_slope_with_pressure_meV_per_GPa": -128, "gap_slope_with_log_volume_eV": 0.72, "least_direct_gap_slope_with_log_volume_eV": 1.29, "hydrostatic_bulk_modulus_GPa": 5.6}, "structure": {"cell": {"a": 11.115, "c": 4.548}, "sites": [["Cd", "2a", 0, 0, 0], ["Zn", "2c", 0, 0.5, 0.25], ["C", "8g", 0.0734, 0.2753, 0.8849], ["N", "8g", 0.0441, 0.3611, 0.0131], ["S", "8g", 0.1178, 0.1571, 0.6993]], "relaxed_in": "r²SCAN", "starting_structure": "a calculated one from the Materials Project"}, "ground_state": {"method": "r²SCAN", "program": "dft", "energy_above_hull_meV_per_atom": 271, "band_gap_eV": 3.93, "magnetic_order": "none"}, "notes_on_the_results": {"notes": ["With 2% less and more volume (steps of 0.02 in ln V), and the shape and atoms relaxed, the pressure changes by +0.12 and −0.10 GPa, which is a bulk modulus of 5.6 GPa. Each 1% of volume changes a by −0.06% and c by 1.12%.", "The r²SCAN gap changes by −12 meV when squeezed and by +17 meV when stretched, so dE/d ln V is 0.72 eV and dE/dP is −127.8 meV per GPa.", "The least direct gap changes by −26 meV when squeezed and by +26 meV when stretched, so its dE/d ln V is 1.29 eV and its dE/dP is −229.4 meV per GPa.", "A slope of under 1 eV in the volume is within the method's error, so even its sign is unsure."]}, "run_times": {"this_property": ["r²SCAN relaxation in a fixed cell, 5 runs (14 atoms, 160 k-points): from 10 s (3 steps) to 25 s (5 steps) on 16 vCPUs (Intel Xeon), summing to 85 s.", "r²SCAN single point with band energies, 3 runs (14 atoms, 45 k-points, bands at 39 k-points): 24 to 25 s each on 4 vCPUs (Intel Xeon), summing to 73 s.", "Together these used 28 vCPU-minutes."]}}